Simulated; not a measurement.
{"formula": "Sr2AuZn2", "space_group": "C2/m", "property": "Mössbauer parameters", "of": {"nucleus": "197Au"}, "method": {"name": "r²SCAN", "program": "dft", "known_error": "Those of linear gold(I) were 11 to 38% too small, and those of square-planar gold(III) up to 1.9 mm/s off, most of all where the measured one is near zero."}, "notes": ["Spin–orbit coupling is left out, which can move the gradients at and beside Au. In our tests it moved some heavy elements' by next to nothing, and Bi's in Bi₂Se₃ by over half.", "The line was fitted to shifts from −1.47 to +2.45 mm/s, so one outside that range may be further off."], "structure": {"cell": {"a": 11.597, "b": 4.492, "c": 11.85, "beta": 116.88}, "sites": [["Sr", "4i", 0.0947, 0, 0.389], ["Sr", "4i", 0.2984, 0, 0.8564], ["Au", "4i", 0.4248, 0, 0.1803], ["Zn", "4i", 0.0414, 0, 0.9169], ["Zn", "4i", 0.3911, 0, 0.3891]], "relaxed_in": "r²SCAN", "starting_structure": "a calculated one from the Alexandria database"}, "values": {"sites": {"Au": {"isomer_shift_mm_per_s": null, "quadrupole_splitting_mm_per_s": 2.53, "Vzz_1e21_V_per_m2": 23.7, "asymmetry": 0.16, "Vzz_axis": "at 89° to its shortest bond (to Zn)"}}}, "ground_state": {"method": "r²SCAN", "program": "dft", "energy_above_hull_meV_per_atom": 26, "magnetic_order": "none"}, "notes_on_the_results": {"notes": ["The parameters are for atoms at rest. Velocities are for the γ ray of 77.3 keV. The splitting has the sign of eQVzz, for the ground level's tabulated quadrupole moment Q of +547 mb (Stone, IAEA, INDC(NDS)-0833, 2021).", "At Au the isomer shift comes out as +5.81 mm/s.", "By Löwdin's projections in the DFT code, Au's d orbitals hold 9.72 electrons, and dxy + dx²−y² − (dxz + dyz)/2 − dz² is −0.01, with z along the axis of Vzz. These counts move charge from anions to cations, so they compare only between sites with like neighbours, and to about 0.03 electron. A positive imbalance makes Vzz more positive, but uneven p orbitals, which aren't counted, often outweigh it.", "The isomer shift is against a source in Pt, from the density at the nucleus by a straight line that is fitted to the measured shifts of 12 sites. It misses those by nearly a fifth of their range, so the shift isn't given as a value."]}, "run_times": {"this_property": ["r²SCAN single point with electric field gradients (10 atoms, 1,512 k-points): 68 s on 16 vCPUs (Intel Xeon).", "r²SCAN single point with electric field gradients on a coarser k-mesh as a check (10 atoms, 810 k-points): 3.1 min on 4 vCPUs (Intel Xeon).", "r²SCAN single point (10 atoms, 400 k-points): 24 s on 16 vCPUs (AMD EPYC).", "Together these used 37 vCPU-minutes."]}}